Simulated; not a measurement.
{"formula": "TlSmGeS4", "space_group": "P2_1/m", "property": "refractive index and optical absorption", "method": {"name": "r²SCAN+rVV10 by independent particles, moved to HSE06's gap, without excitons, local fields, phonons or spin–orbit coupling", "program": "our DFT code", "known_error": "We have no test with 4f electrons held in the core, and in our tests on 54 other crystals with direct gaps over 1.2 eV, it missed the refractive index measured below the gap by 3% on average."}, "notes": ["If p, d or f levels of Tl form a band edge, spin–orbit coupling mixes them, which can brighten a weak or forbidden transition, though not one that parity forbids, and can shrink the spread between polarisations. The 4f electrons of Sm are held in the core, so every transition from or to them is missing, and the real crystal can absorb light below these onsets.", "The onsets share the error of HSE06's gap. In our tests on six semiconductors with 4f electrons in the core, HSE06's gap was narrower than the measured one, mostly an edge of absorption, by 0.35 eV on average and by up to 0.6.", "Coordinates of k are in the reciprocal axes of the conventional cell.", "The remaining notes are on the crystal's structure and ground state.", "Sm is calculated as trivalent, with its 4f electrons held in the core, so their moment and levels are left out. Its PAW file is pslibrary's, regenerated with an added f projector that was set by agreement with VASP.", "Sm's empty 4f level may really lie below the conduction band, and narrow the gap.", "The gap in r²SCAN+rVV10 is usually too narrow, unless a real 4f level lies inside it.", "The ground state's values with spin–orbit coupling are our DFT code's without it, plus the changes that VASP finds in r²SCAN, since our DFT code can't add it with our PAW files that hold 4f electrons in the core."], "caution": "Some of these results are doubtful; see the notes after them.", "values": {"refractive_index_at_long_wavelengths": 2.46, "electronic_permittivity": 6.07, "refractive_index_at_589_nm": 2.6, "refractive_index_at_589_nm_by_polarisation": {"along b": 2.56, "at 37° from a": 2.57, "at 19° from c": 2.66}, "birefringence_at_long_wavelengths": 0.095, "birefringence_at_589_nm": 0.103, "abbe_number": 14, "onset_of_direct_absorption_at_1_per_μm_eV": 3.34, "onset_above_band_gap_eV": 0.48, "onset_of_direct_absorption_at_10_per_μm_eV": 3.93, "direct_absorption_at_589_nm_per_μm": 0, "efficiency_of_an_ideal_solar_cell_0.5_μm_thick_by_direct_absorption_percent": 2.5}, "structure": {"cell": {"a": 6.508, "b": 6.577, "c": 8.579, "beta": 107.93}, "sites": [["Tl", "2e", 0.2403, 0.25, 0.4346], ["Sm", "2e", 0.2677, 0.25, 0.9443], ["Ge", "2e", 0.7185, 0.25, 0.8162], ["S", "2e", 0.9205, 0.25, 0.0767], ["S", "2e", 0.916, 0.25, 0.6518], ["S", "4f", 0.5081, 0.0088, 0.2193]], "relaxed_in": "r²SCAN+rVV10", "starting_structure": "a calculated one from the Alexandria database"}, "ground_state": {"method": "r²SCAN+rVV10", "program": "our DFT code", "energy_above_hull_meV_per_atom": 0, "magnetic_order_without_4f_moments": "none"}, "notes_on_the_results": {"notes": ["Every transition is moved up by 0.61 eV, which makes the least direct gap 2.97 eV, as in HSE06. The band gap in HSE06 is 2.86 eV, and without phonons nothing is absorbed between the two.", "The transition across r²SCAN+rVV10's least direct gap, at a point near k = (0.1, 0, −0.19), is weak: its Kane energy 2|p|²/m is 0.04 eV, as a mean over polarisations. The first transition at that point whose mean Kane energy is 1 eV or more lies 1.53 eV higher.", "Direct absorption that is under 1 per μm, but can still matter in a thick piece, begins at the least direct gap of 2.97 eV.", "Some polarisation reaches 1 per μm at 3.15 eV, and at 3.52 eV all of them do, a spread of 0.37 eV. The first polarisation lies at 51° from a and the last at 32° from c, 89° apart.", "Up to 10 eV, the mean ε₂, smoothed by 0.1 eV, has a peak of 12 at 5.5 eV.", "Sunlight (AM1.5G) offers 2.7 mA/cm² above the band gap of 2.86 eV, of which a film 500 nm thick on a mirror, with no reflection at its front, absorbs 1.1 by direct transitions. With only the radiative loss of a perfect absorber with that gap, a film's efficiency would be 2.5%.", "Spin–orbit coupling, which is left out, narrows the least direct gap by an estimated 0.06 eV, and may move the onsets by as much."]}, "run_times": {"this_property": ["Our DFT code, HSE06 single point with band energies (14 atoms, 24 k-points, bands at 5 k-points): 1.8 min on 16 vCPUs (Intel Xeon).", "Our DFT code, r²SCAN+rVV10 single point with independent-particle optics (14 atoms, 54 k-points, 136 bands, k·p interpolation between the k-points): 2.4 min on 4 vCPUs (Intel Xeon).", "Our DFT code, r²SCAN+rVV10 single point with independent-particle optics (14 atoms, 54 k-points, 1 k-point for the optics, 35 empty bands): 59 s on 4 vCPUs (Intel Xeon).", "Together these used 42 vCPU-minutes."]}}